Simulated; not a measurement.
{"formula": "KPbCoBr5", "space_group": "C2/c", "property": "altermagnetism and spin splitting", "method": {"name": "r²SCAN+U+rVV10 (U = 2.3 eV on Co)", "program": "dft", "known_error": "Its classing of a given order agreed with a second analysis for all 137 antiferromagnets in our tests, so it is as sure as the calculated order and structure."}, "notes": ["These values belong to the calculated collinear order, which may well not be the real one, and another order would have others.", "The values leave out spin–orbit coupling.", "The remaining notes are on the crystal's structure and ground state.", "In our tests on five chlorides and bromides, the gap in r²SCAN with a U was up to 1.5 eV too narrow.", "With spin–orbit coupling a gap in r²SCAN+U+rVV10 is usually too narrow, so it needn't be nearer the real one than the gap without.", "r²SCAN+U+rVV10 can choose the wrong magnetic order, or give one to a crystal that really has none."], "values": {"is_altermagnet": false, "largest_spin_moment_within_a_sphere_μB": 2.61}, "structure": {"cell": {"a": 9.384, "b": 12.608, "c": 10.227, "beta": 113.42}, "sites": [["K", "4e", 0, 0.3618, 0.25], ["Pb", "4a", 0, 0, 0], ["Co", "4e", 0, 0.6834, 0.25], ["Br", "4e", 0, 0.1098, 0.25], ["Br", "8f", 0.1362, 0.2108, 0.6399], ["Br", "8f", 0.1675, 0.4279, 0.9455]], "relaxed_in": "r²SCAN+U+rVV10 (U = 2.3 eV on Co)", "starting_structure": "a calculated one from the Alexandria database"}, "ground_state": {"method": "r²SCAN+U+rVV10", "program": "dft", "energy_above_hull_meV_per_atom": 58, "magnetic_order": "antiferromagnetic"}, "notes_on_the_results": {"notes": ["In the calculated order, spins are opposed in all of the Co–Co pairs at 5.65 Å and in all at 6.90 Å. The real crystal's pattern can be another.", "It isn't an altermagnet, since an inversion takes one spin's atoms to the other's, which makes the two spins' bands the same at every k-point. None of the orders that were searched is one."]}}